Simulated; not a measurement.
{"formula": "Rb2GeS3", "space_group": "C2/m", "property": "relaxed structure and formation energy", "method": {"name": "r²SCAN+rVV10", "program": "dft"}, "notes": ["A learned potential took the relaxation's first steps, and DFT finished it. No distortion of lower symmetry was looked for, except any that an order of spins or orbitals brings, so the crystal may be unstable against one.", "The hull is built from a list of measured and predicted phases of these elements, in the same method. Most of those were relaxed by a learned potential and then loosely by DFT, which in a few left the potential's cell as it was.", "A label such as Rb1 counts that element's sites, in the structure's order.", "The formation energy is relative to bcc Rb, diamond Ge and orthorhombic S₈.", "The gap in r²SCAN+rVV10 is typically 20 to 30% too narrow, by our tests."], "caution": "Some of these results are doubtful; see the notes after them.", "structure": {"cell": {"a": 13.324, "b": 6.865, "c": 9.578, "beta": 124.86}, "sites": [["Rb", "4i", 0.082, 0, 0.3626], ["Rb", "4i", 0.3058, 0, 0.1844], ["Ge", "4i", 0.3805, 0, 0.8144], ["S", "4g", 0, 0.2552, 0], ["S", "4i", 0.2035, 0, 0.774], ["S", "4i", 0.3874, 0, 0.5948]], "relaxed_in": "r²SCAN+rVV10", "before_relaxation": {"source": "a calculated one from the Alexandria database", "space_group": "P-1", "cell": {"a": 7.003, "b": 7.644, "c": 8.741, "alpha": 74.05, "beta": 68.32, "gamma": 64.53}, "sites": [["Rb", "2i", 0.0867, 0.2006, 0.1319], ["Rb", "2i", 0.324, 0.5605, 0.3137], ["Ge", "2i", 0.3747, 0.0564, 0.682], ["S", "2i", 0.1913, 0.3622, 0.7222], ["S", "2i", 0.2713, 0.9823, 0.4907], ["S", "2i", 0.3819, 0.831, 0.8982]]}}, "values": {"formation_energy_eV_per_atom": -1.125, "energy_above_hull_meV_per_atom": 0, "cohesive_energy_eV_per_atom": 3.62, "band_gap_eV": 2.63, "gap_is_direct": false, "least_direct_gap_eV": 2.72, "density_g_per_cm3": 3.14, "volume_Å3_per_atom": 29.95, "magnetic_order": "none", "dimensions_of_bonding": 3, "is_polar": false, "nearest_neighbours_Å": {"Ge–S": 2.16, "Rb–S": 3.24}, "neighbours": {"Rb1": "7 S at 3.24 to 3.46 Å", "Rb2": "7 S at 3.34 to 3.82 Å [2 more S at 4.23 Å]", "Ge": "4 S (2 at 2.16 and 2 at 2.30 Å) [GeS₄ tetrahedron, angles 94 to 118°]", "S1": "2 Ge at 2.30 Å (86° apart) and 4 Rb (2 at 3.46 and 2 at 3.82 Å)", "S2": "1 Ge at 2.16 Å and 5 Rb at 3.24 to 3.47 Å", "S3": "1 Ge at 2.16 Å and 5 Rb at 3.34 to 3.45 Å"}, "shortest_distances_of_other_pairs_Å": {"Ge–Ge": 3.14, "Rb–Ge": 3.86}, "lowest_mixture_of_other_formulas": [{"formula": "Rb6Ge2S7", "space_group": "P2_12_12_1", "share_of_atoms": 0.625, "formation_energy_eV_per_atom": -1.202, "structure_is_by_analogy": true}, {"formula": "Rb2Ge2S5", "space_group": "C2/c", "share_of_atoms": 0.375, "formation_energy_eV_per_atom": -0.922, "structure_is_from": "the Materials Project"}], "energy_above_that_mixture_meV_per_atom": -28}, "measured": ["Measured at 296 K: a = 13.430 Å, b = 6.898 Å, c = 9.628 Å and β = 125.11° (Preishuber-Pflügl and Klepp, Zeitschrift für Kristallographie - New Crystal Structures 218, 387, 2003; COD 8100500). The relaxed volume is 1.5% smaller. In the measured cell, the relaxed fractional coordinates put every atom within 0.04 Å of its measured place.", "Measured: volume 30.40 Å³/atom (296 K, diffraction)."], "notes_on_the_results": {"notes": ["The crystal's relaxation began in space group P-1 with 12 atoms in the primitive cell, and ended within 0.03 Å of the higher symmetry of space group C2/m.", "Through its 4 S, Ge shares an edge with 1 Ge. That count leaves out Rb.", "Learned potentials relaxed some other structures of this formula and put them higher, and DFT didn't calculate them, so one may still be lower. The nearest is in space group P2_1/c, and is estimated to lie about 40 meV per atom higher.", "The relaxed crystal is itself among the listed phases, one from the Materials Project, and the Materials Project or the COD lists a sample in its space group.", "No moments survive from a start with parallel spins.", "The band gap is indirect, from Γ to the zone-boundary point k = (1, 0, −0.5). The least direct gap lies at the zone-boundary point k = (1, 0, −0.5). Here k is in the reciprocal axes of the conventional cell."], "on_the_method": {"known_error": "On compounds with a large volume per atom in our tests, it missed measured formation enthalpies by 0.06 eV per atom and volumes by 1.7% on average. Its competing phases and elements may have used any of our builds. Put on one zero, their energies agreed within 0.13 meV per atom in nine of ten, but about one magnetic run in fifty ended in another state."}}, "run_times": {"relaxation_and_ground_state": ["The learned potential PET-MAD, first guess at the structure, which DFT may not use (12 atoms): 11 s on 4 vCPUs (AMD EPYC).", "r²SCAN+rVV10 single point (12 atoms, 36 k-points, spin-polarised): 5 s on 16 vCPUs (AMD EPYC).", "r²SCAN+rVV10 relaxation, 3 runs (12 atoms): from 6 s (36 k-points, 7 steps) to 16 s (120 k-points, 2 steps) on 16 vCPUs, summing to 36 s.", "r²SCAN+rVV10 single point with band energies, 3 runs (12 atoms, 36 k-points): from 5 s (bands at 15 k-points) to 13 s (bands at 45 k-points) on 16 vCPUs (Intel Xeon), summing to 31 s.", "Together these used 20 vCPU-minutes."]}}